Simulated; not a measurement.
{"material": "β-AlGaO₃/β-Al₀.₅In₀.₂₅Ga₁.₂₅O₃ on β-Ga₂O₃(010)", "family": "junctions of β-Ga₂O₃'s alloys", "design": {"substrate": "beta-Ga2O3", "face": "010", "first": "beta-AlGaO3", "second": "beta-Al0.5In0.25Ga1.25O3"}, "junction": "β-AlGaO₃/β-Al₀.₅In₀.₂₅Ga₁.₂₅O₃ on β-Ga₂O₃(010)", "structure": "β-gallia", "substrate": "β-Ga₂O₃", "face": "(010)", "method": {"program": "dft", "version": "0.2.0 for most permittivities and relaxations of superlattices", "settings": "PAW at 520 eV. Each layer is relaxed in r²SCAN as a strained bulk crystal. Its band edges are those of a dielectric-dependent hybrid, which is PBE0 with its share of exact exchange set once to the inverse of the layer's electronic permittivity in r²SCAN. r²SCAN adds the shifts from a finer k-mesh and from spin–orbit coupling. The potentials at the atoms of an r²SCAN superlattice line up the two layers, whose middles are held while the interfaces relax, and the barriers are the mean of its two interfaces'."}, "check_against_measurements": {"summary": "The barrier for electrons was compared with 10 measured junctions of β-(Al,Ga)₂O₃ on β-Ga₂O₃ (Bhuiyan et al., 2020, 2021 and 2023; Wakabayashi et al., 2018), each a valence offset from photoemission plus measured gaps, with up to 52% Al, which was rounded to eighths. Its mean error was 0.07 eV in a value and 0.12 eV in a change between two junctions, but nine of the ten come from one laboratory and are uncertain by 0.15 to 0.2 eV, and four are on (100), which isn't offered here since its calculated value depends by up to 0.2 eV on where the alloy's cell is cut. The barrier for holes, on which the type of alignment rests, failed its check, and the face's effect, alloys with In or more Al, other substrates and the gaps are unchecked.", "properties": {"barrier for electrons": {"bar": "met", "least_change_taken_as_resolved": "0.2 eV"}}, "failed": {"barrier for holes": "an error in a change of 0.133 eV, against a bar of 0.06 and 0.125 for predicting no change"}}, "warnings": "An alloy is one small ordered cell, the interfaces are undoped, and the atoms don't vibrate. Whether a layer could be grown, or would relax its strain, separate or take another structure, is untested.", "definitions": "The barrier for electrons is the second layer's conduction edge less the first's, and that for holes is the first's valence edge less the second's. Of the four methods, the last is the result, and the only one that the check against measurements speaks of. The substrate only sets the lattice in the plane. Strain is positive under tension, against a lattice that in an alloy is interpolated linearly between calculated ones.", "barriers_from_the_first_layer_into_the_second_eV": {"r²SCAN": {"electrons": -0.777, "holes": 0.092}, "HSE06": {"electrons": -0.776, "holes": 0.049}, "dielectric-dependent hybrid": {"electrons": -0.854, "holes": -0.09}, "that hybrid with spin–orbit coupling": {"electrons": -0.854, "holes": -0.09}}, "calculated_alignment": "between straddling and staggered, as one barrier is under 0.1 eV", "layers": [{"material": "β-AlGaO₃", "is_an_ordered_model_of_an_alloy": true, "strains_along_the_cell_vectors_in_the_plane_percent": [1.66, 1.85], "principal_strains_in_the_plane_percent": [1.64, 1.93], "strain_along_the_growth_percent": -1.58, "mean_bonds_A": {"Al–O": 1.942, "Ga–O in tetrahedra": 1.854}, "electronic_permittivity_r2scan": 3.37, "share_of_exact_exchange": 0.297, "orbitals_of_the_edges_r2scan": {"valence": {"O 2p": 0.981, "Ga 4p": 0.008}, "conduction": {"O 2s": 0.3, "O 2p": 0.061, "Al 3s": 0.198, "Ga 4s": 0.422, "Ga 4p": 0.018}}, "gap_eV": {"r²SCAN": 3.737, "HSE06": 4.881, "dielectric-dependent hybrid": 6.115, "that hybrid with spin–orbit coupling": 6.116}, "structure_before_relaxing_A": {"symbols": ["O", "O", "O", "O", "O", "O", "O", "O", "O", "O", "O", "O", "Al", "Al", "Al", "Al", "Ga", "Ga", "Ga", "Ga"], "cell": [[5.809, 0.0, 0.0], [-2.925066, 11.899769, 0.0], [0.0, 0.0, 2.942612]], "positions": [[0.156354, 1.963462, 0.0], [2.764431, 2.05866, 0.0], [0.04208, 5.902285, 0.0], [2.841854, 5.997484, 0.0], [0.119503, 9.841109, 0.0], [2.72758, 9.936307, 0.0], [4.304387, 0.047599, 1.471306], [1.582036, 3.891225, 1.471306], [4.190113, 3.986423, 1.471306], [-1.306179, 7.913346, 1.471306], [1.301898, 8.008545, 1.471306], [-1.420453, 11.85217, 1.471306], [2.990452, 4.045922, 0.0], [-0.106518, 7.853848, 0.0], [1.356015, 1.903963, 1.471306], [1.527919, 9.995806, 1.471306], [4.354899, 1.070979, 0.0], [-1.470965, 10.82879, 0.0], [-0.008432, 4.878905, 1.471306], [2.892366, 7.020864, 1.471306]]}, "structure_after_relaxing_A": {"symbols": ["O", "O", "O", "O", "O", "O", "O", "O", "O", "O", "O", "O", "Al", "Al", "Al", "Al", "Ga", "Ga", "Ga", "Ga"], "cell": [[5.809, 0.0, 0.0], [-2.925066, 11.899769, 0.0], [0.0, 0.0, 2.927117]], "positions": [[0.203395, 1.934882, 0.0], [2.757639, 2.091436, -0.0], [0.047462, 5.9645, 0.0], [2.836473, 5.935269, 0.0], [0.126295, 9.808333, 0.0], [2.680539, 9.964887, 0.0], [4.299005, -0.014615, 1.463558], [1.588828, 3.858448, 1.463558], [4.143072, 4.015002, 1.463558], [-1.259138, 7.884767, 1.463558], [1.295106, 8.041321, 1.463558], [-1.415071, 11.914385, 1.463558], [2.954693, 4.054115, 0.0], [-0.070759, 7.845654, -0.0], [1.391774, 1.89577, 1.463558], [1.49216, 10.003999, 1.463558], [4.36664, 1.090225, 0.0], [-1.482705, 10.809544, 0.0], [-0.020172, 4.85966, 1.463558], [2.904107, 7.040109, 1.463558]]}}, {"material": "β-Al₀.₅In₀.₂₅Ga₁.₂₅O₃", "is_an_ordered_model_of_an_alloy": true, "strains_along_the_cell_vectors_in_the_plane_percent": [-0.09, -0.57], "principal_strains_in_the_plane_percent": [-0.87, 0.04], "strain_along_the_growth_percent": 0.02, "mean_bonds_A": {"In–O": 2.13, "Ga–O": 1.994, "Al–O": 1.953, "Ga–O in tetrahedra": 1.843}, "electronic_permittivity_r2scan": 3.59, "share_of_exact_exchange": 0.279, "orbitals_of_the_edges_r2scan": {"valence": {"O 2p": 0.983, "Ga 3d": 0.01}, "conduction": {"O 2s": 0.295, "O 2p": 0.065, "In 5s": 0.134, "Ga 4s": 0.417, "Ga 4p": 0.007, "Al 3s": 0.076}}, "gap_eV": {"r²SCAN": 3.052, "HSE06": 4.154, "dielectric-dependent hybrid": 5.17, "that hybrid with spin–orbit coupling": 5.172}, "structure_before_relaxing_A": {"symbols": ["O", "O", "O", "O", "O", "O", "O", "O", "O", "O", "O", "O", "In", "Ga", "Al", "Al", "Ga", "Ga", "Ga", "Ga"], "cell": [[5.809, 0.0, 0.0], [-2.925066, 11.899769, 0.0], [0.0, 0.0, 3.061664]], "positions": [[0.156354, 1.963462, 0.0], [2.764431, 2.05866, 0.0], [0.04208, 5.902285, 0.0], [2.841854, 5.997484, 0.0], [0.119503, 9.841109, 0.0], [2.72758, 9.936307, 0.0], [4.304387, 0.047599, 1.530832], [1.582036, 3.891225, 1.530832], [4.190113, 3.986423, 1.530832], [-1.306179, 7.913346, 1.530832], [1.301898, 8.008545, 1.530832], [-1.420453, 11.85217, 1.530832], [2.990452, 4.045922, 0.0], [-0.106518, 7.853848, 0.0], [1.356015, 1.903963, 1.530832], [1.527919, 9.995806, 1.530832], [4.354899, 1.070979, 0.0], [-1.470965, 10.82879, 0.0], [-0.008432, 4.878905, 1.530832], [2.892366, 7.020864, 1.530832]]}, "structure_after_relaxing_A": {"symbols": ["O", "O", "O", "O", "O", "O", "O", "O", "O", "O", "O", "O", "In", "Ga", "Al", "Al", "Ga", "Ga", "Ga", "Ga"], "cell": [[5.809, 0.0, 0.0], [-2.925066, 11.899769, 0.0], [0.0, 0.0, 3.05456]], "positions": [[0.168385, 1.797324, 0.0], [2.676492, 1.885852, -0.0], [0.101921, 5.971237, 0.0], [2.877726, 6.171885, 0.0], [0.150433, 9.895926, 0.0], [2.669396, 9.965384, -0.0], [4.296772, -0.034279, 1.52728], [1.455451, 3.747541, 1.52728], [4.353559, 3.930125, 1.52728], [-1.253435, 7.993791, 1.52728], [1.32142, 8.135084, 1.52728], [-1.465268, 11.826203, 1.52728], [2.962208, 4.046652, -0.0], [-0.058073, 7.921743, 0.0], [1.294874, 1.770727, 1.52728], [1.508386, 10.041201, 1.52728], [4.322955, 0.992035, -0.0], [-1.496774, 10.805532, -0.0], [0.034747, 4.939457, 1.52728], [2.918167, 7.19427, 1.52728]]}}], "superlattice": {"thicknesses_A": {"β-Al₀.₅In₀.₂₅Ga₁.₂₅O₃": 10.7, "β-AlGaO₃": 10.2}, "atoms_held": [2, 5, 9, 12, 16, 19, 22, 25, 29, 32, 36, 39, 44, 47, 50, 53, 58, 61, 64, 67, 71, 74, 78, 81, 85, 88, 93, 96, 100, 103, 107, 110, 113, 116, 121, 124, 127, 130, 135, 138], "structure_before_relaxing_A": {"symbols": ["O", "O", "O", "O", "O", "O", "O", "O", "O", "O", "O", "O", "O", "O", "O", "O", "O", "O", "O", "O", "O", "O", "O", "O", "O", "O", "O", "O", "O", "O", "O", "O", "O", "O", "O", "O", "O", "O", "O", "O", "O", "O", "In", "In", "In", "In", "Ga", "Ga", "Ga", "Al", "Al", "Al", "Al", "Al", "Al", "Al", "Ga", "Ga", "Ga", "Ga", "Ga", "Ga", "Ga", "Ga", "Ga", "Ga", "Ga", "Ga", "Ga", "Ga", "O", "O", "O", "O", "O", "O", "O", "O", "O", "O", "O", "O", "O", "O", "O", "O", "O", "O", "O", "O", "O", "O", "O", "O", "O", "O", "O", "O", "O", "O", "O", "O", "O", "O", "O", "O", "O", "O", "O", "O", "O", "O", "Al", "Al", "Al", "Al", "Al", "Al", "Al", "Al", "Al", "Al", "Al", "Al", "Al", "Al", "Ga", "Ga", "Ga", "Ga", "Ga", "Ga", "Ga", "Ga", "Ga", "Ga", "Ga", "Ga", "Ga", "Ga"], "cell": [[5.809, 0.0, 0.0], [-2.925066, 11.899769, 0.0], [0.0, 0.0, 20.93587]], "positions": [[0.168385, 1.797324, 0.0], [0.168385, 1.797324, 3.05456], [0.168385, 1.797324, 6.10912], [0.168385, 1.797324, 9.16368], [2.676492, 1.885852, 3.05456], [2.676492, 1.885852, 6.10912], [2.676492, 1.885852, 9.16368], [0.101921, 5.971237, 0.0], [0.101921, 5.971237, 3.05456], [0.101921, 5.971237, 6.10912], [0.101921, 5.971237, 9.16368], [2.877726, 6.171885, 3.05456], [2.877726, 6.171885, 6.10912], [2.877726, 6.171885, 9.16368], [0.150433, 9.895926, 0.0], [0.150433, 9.895926, 3.05456], [0.150433, 9.895926, 6.10912], [0.150433, 9.895926, 9.16368], [2.669396, 9.965384, 3.05456], [2.669396, 9.965384, 6.10912], [2.669396, 9.965384, 9.16368], [1.371706, 11.86549, 1.52728], [1.371706, 11.86549, 4.58184], [1.371706, 11.86549, 7.6364], [1.455451, 3.747541, 1.52728], [1.455451, 3.747541, 4.58184], [1.455451, 3.747541, 7.6364], [1.455451, 3.747541, 10.69096], [4.353559, 3.930125, 1.52728], [4.353559, 3.930125, 4.58184], [4.353559, 3.930125, 7.6364], [-1.253435, 7.993791, 1.52728], [-1.253435, 7.993791, 4.58184], [-1.253435, 7.993791, 7.6364], [-1.253435, 7.993791, 10.69096], [1.32142, 8.135084, 1.52728], [1.32142, 8.135084, 4.58184], [1.32142, 8.135084, 7.6364], [-1.465268, 11.826203, 1.52728], [-1.465268, 11.826203, 4.58184], [-1.465268, 11.826203, 7.6364], [-1.465268, 11.826203, 10.69096], [2.962208, 4.046652, 0.0], [2.962208, 4.046652, 3.05456], [2.962208, 4.046652, 6.10912], [2.962208, 4.046652, 9.16368], [-0.058073, 7.921743, 3.05456], [-0.058073, 7.921743, 6.10912], [-0.058073, 7.921743, 9.16368], [1.294874, 1.770727, 1.52728], [1.294874, 1.770727, 4.58184], [1.294874, 1.770727, 7.6364], [1.508386, 10.041201, 1.52728], [1.508386, 10.041201, 4.58184], [1.508386, 10.041201, 7.6364], [1.508386, 10.041201, 10.69096], [4.322955, 0.992035, 0.0], [4.322955, 0.992035, 3.05456], [4.322955, 0.992035, 6.10912], [4.322955, 0.992035, 9.16368], [-1.496774, 10.805532, 3.05456], [-1.496774, 10.805532, 6.10912], [-1.496774, 10.805532, 9.16368], [0.034747, 4.939457, 1.52728], [0.034747, 4.939457, 4.58184], [0.034747, 4.939457, 7.6364], [2.918167, 7.19427, 1.52728], [2.918167, 7.19427, 4.58184], [2.918167, 7.19427, 7.6364], [2.918167, 7.19427, 10.69096], [0.203395, 1.934882, 12.154519], [0.203395, 1.934882, 15.081636], [0.203395, 1.934882, 18.008753], [2.757639, 2.091436, 12.154519], [2.757639, 2.091436, 15.081636], [2.757639, 2.091436, 18.008753], [2.757639, 2.091436, 0.0], [0.047462, 5.9645, 12.154519], [0.047462, 5.9645, 15.081636], [0.047462, 5.9645, 18.008753], [2.836473, 5.935269, 12.154519], [2.836473, 5.935269, 15.081636], [2.836473, 5.935269, 18.008753], [2.836473, 5.935269, 0.0], [0.126295, 9.808333, 12.154519], [0.126295, 9.808333, 15.081636], [0.126295, 9.808333, 18.008753], [2.680539, 9.964887, 12.154519], [2.680539, 9.964887, 15.081636], [2.680539, 9.964887, 18.008753], [2.680539, 9.964887, 0.0], [1.373939, 11.885154, 10.69096], [1.373939, 11.885154, 13.618077], [1.373939, 11.885154, 16.545194], [1.373939, 11.885154, 19.472311], [1.588828, 3.858448, 13.618077], [1.588828, 3.858448, 16.545194], [1.588828, 3.858448, 19.472311], [4.143072, 4.015002, 10.69096], [4.143072, 4.015002, 13.618077], [4.143072, 4.015002, 16.545194], [4.143072, 4.015002, 19.472311], [-1.259138, 7.884767, 13.618077], [-1.259138, 7.884767, 16.545194], [-1.259138, 7.884767, 19.472311], [1.295106, 8.041321, 10.69096], [1.295106, 8.041321, 13.618077], [1.295106, 8.041321, 16.545194], [1.295106, 8.041321, 19.472311], [1.509995, 0.014616, 13.618077], [1.509995, 0.014616, 16.545194], [1.509995, 0.014616, 19.472311], [2.954693, 4.054115, 12.154519], [2.954693, 4.054115, 15.081636], [2.954693, 4.054115, 18.008753], [-0.070759, 7.845654, 12.154519], [-0.070759, 7.845654, 15.081636], [-0.070759, 7.845654, 18.008753], [-0.070759, 7.845654, 0.0], [1.391774, 1.89577, 10.69096], [1.391774, 1.89577, 13.618077], [1.391774, 1.89577, 16.545194], [1.391774, 1.89577, 19.472311], [1.49216, 10.003999, 13.618077], [1.49216, 10.003999, 16.545194], [1.49216, 10.003999, 19.472311], [4.36664, 1.090225, 12.154519], [4.36664, 1.090225, 15.081636], [4.36664, 1.090225, 18.008753], [-1.482705, 10.809544, 12.154519], [-1.482705, 10.809544, 15.081636], [-1.482705, 10.809544, 18.008753], [-1.482705, 10.809544, 0.0], [-0.020172, 4.85966, 10.69096], [-0.020172, 4.85966, 13.618077], [-0.020172, 4.85966, 16.545194], [-0.020172, 4.85966, 19.472311], [2.904107, 7.040109, 13.618077], [2.904107, 7.040109, 16.545194], [2.904107, 7.040109, 19.472311]]}, "structure_after_relaxing_A": {"symbols": ["O", "O", "O", "O", "O", "O", "O", "O", "O", "O", "O", "O", "O", "O", "O", "O", "O", "O", "O", "O", "O", "O", "O", "O", "O", "O", "O", "O", "O", "O", "O", "O", "O", "O", "O", "O", "O", "O", "O", "O", "O", "O", "In", "In", "In", "In", "Ga", "Ga", "Ga", "Al", "Al", "Al", "Al", "Al", "Al", "Al", "Ga", "Ga", "Ga", "Ga", "Ga", "Ga", "Ga", "Ga", "Ga", "Ga", "Ga", "Ga", "Ga", "Ga", "O", "O", "O", "O", "O", "O", "O", "O", "O", "O", "O", "O", "O", "O", "O", "O", "O", "O", "O", "O", "O", "O", "O", "O", "O", "O", "O", "O", "O", "O", "O", "O", "O", "O", "O", "O", "O", "O", "O", "O", "O", "O", "Al", "Al", "Al", "Al", "Al", "Al", "Al", "Al", "Al", "Al", "Al", "Al", "Al", "Al", "Ga", "Ga", "Ga", "Ga", "Ga", "Ga", "Ga", "Ga", "Ga", "Ga", "Ga", "Ga", "Ga", "Ga"], "cell": [[5.809, 0.0, 0.0], [-2.925066, 11.899769, 0.0], [0.0, 0.0, 20.93587]], "positions": [[0.172668, 1.857878, 0.038787], [0.166145, 1.807373, 3.067103], [0.168385, 1.797324, 6.10912], [0.172139, 1.853872, 9.156378], [2.676255, 1.896071, 3.066079], [2.676492, 1.885852, 6.10912], [2.689583, 1.910572, 9.156539], [0.071501, 5.993743, 0.021963], [0.106553, 5.975416, 3.064491], [0.101921, 5.971237, 6.10912], [0.064763, 5.923813, 9.172259], [2.889202, 6.184353, 3.059035], [2.877726, 6.171885, 6.10912], [2.861805, 6.166395, 9.125063], [0.132185, 9.834596, 0.026068], [0.148434, 9.891109, 3.056806], [0.150433, 9.895926, 6.10912], [0.143056, 9.87526, 9.168615], [2.672226, 9.945523, 3.060692], [2.669396, 9.965384, 6.10912], [2.671333, 9.960582, 9.14503], [1.36739, 11.858632, 1.555258], [1.371706, 11.86549, 4.58184], [1.371386, 11.863036, 7.633273], [1.471568, 3.765581, 1.531362], [1.455451, 3.747541, 4.58184], [1.472, 3.752643, 7.648554], [1.529828, 3.806403, 10.79214], [4.372299, 3.926471, 1.523972], [4.353559, 3.930125, 4.58184], [4.348995, 3.918421, 7.654273], [-1.220822, 7.979205, 1.486166], [-1.253435, 7.993791, 4.58184], [-1.252376, 7.992925, 7.640102], [-1.262279, 7.933126, 10.725037], [1.298986, 8.11909, 1.501374], [1.32142, 8.135084, 4.58184], [1.311814, 8.130361, 7.636506], [-1.464868, 11.840917, 1.551313], [-1.465268, 11.826203, 4.58184], [-1.465301, 11.839728, 7.630832], [-1.441614, 11.867847, 10.649825], [2.993632, 4.068671, -0.017047], [2.970438, 4.06305, 3.04869], [2.962208, 4.046652, 6.10912], [2.987087, 4.065943, 9.213765], [-0.063683, 7.915772, 3.046781], [-0.058073, 7.921743, 6.10912], [-0.078474, 7.883245, 9.181472], [1.308247, 1.796298, 1.556735], [1.294874, 1.770727, 4.58184], [1.305628, 1.792703, 7.626396], [1.494092, 10.026406, 1.549317], [1.508386, 10.041201, 4.58184], [1.503654, 10.031979, 7.630198], [1.497297, 10.0197, 10.650302], [4.342672, 1.010744, 0.054557], [4.321573, 1.003975, 3.068054], [4.322955, 0.992035, 6.10912], [4.339303, 1.007941, 9.14197], [-1.500396, 10.801918, 3.063357], [-1.496774, 10.805532, 6.10912], [-1.495238, 10.808925, 9.146459], [0.048531, 4.952088, 1.534416], [0.034747, 4.939457, 4.58184], [0.037373, 4.924616, 7.629013], [2.928223, 7.227856, 1.547484], [2.918167, 7.19427, 4.58184], [2.914548, 7.20463, 7.623282], [2.905009, 7.11246, 10.689485], [0.203694, 1.873653, 12.143145], [0.203395, 1.934882, 15.081636], [0.204127, 1.881233, 18.006445], [2.752157, 2.06514, 12.155685], [2.757639, 2.091436, 15.081636], [2.751702, 2.071524, 18.009504], [2.692139, 1.91462, 0.044851], [0.069701, 6.005329, 12.159865], [0.047462, 5.9645, 15.081636], [0.07536, 6.009686, 17.983135], [2.836208, 5.943763, 12.119957], [2.836473, 5.935269, 15.081636], [2.843007, 5.959912, 18.040046], [2.858594, 6.158756, 0.073532], [0.126743, 9.820656, 12.157023], [0.126295, 9.808333, 15.081636], [0.127687, 9.817195, 17.998605], [2.672893, 9.967227, 12.135154], [2.680539, 9.964887, 15.081636], [2.67849, 9.952082, 18.017458], [2.669329, 9.961418, 0.051741], [1.370684, 11.871951, 10.656772], [1.373736, 11.884358, 13.61516], [1.373939, 11.885154, 16.545194], [1.368767, 11.866616, 19.484312], [1.585404, 3.857975, 13.623424], [1.588828, 3.858448, 16.545194], [1.529825, 3.82082, 19.354817], [4.24503, 3.978203, 10.876169], [4.144237, 4.025915, 13.648687], [4.143072, 4.015002, 16.545194], [4.261671, 3.990588, 19.27721], [-1.262556, 7.886768, 13.622333], [-1.259138, 7.884767, 16.545194], [-1.227926, 7.925941, 19.475344], [1.305435, 8.086388, 10.707414], [1.299275, 8.046661, 13.619728], [1.295106, 8.041321, 16.545194], [1.293887, 8.078473, 19.481175], [1.509995, -0.000772, 13.609318], [1.509995, 0.014616, 16.545194], [1.487016, -0.031546, 19.492901], [2.94932, 4.03222, 12.211489], [2.954693, 4.054115, 15.081636], [2.950498, 4.046444, 17.95773], [-0.0601, 7.879667, 12.170542], [-0.070759, 7.845654, 15.081636], [-0.061695, 7.875348, 17.997563], [-0.046923, 7.901152, 0.01219], [1.344862, 1.827322, 10.652804], [1.385985, 1.871503, 13.607595], [1.391774, 1.89577, 16.545194], [1.349478, 1.831546, 19.486516], [1.493594, 10.013032, 13.613332], [1.49216, 10.003999, 16.545194], [1.492312, 10.014942, 19.493009], [4.354265, 1.069383, 12.132365], [4.36664, 1.090225, 15.081636], [4.355112, 1.078539, 18.019457], [-1.488112, 10.798894, 12.137829], [-1.482705, 10.809544, 15.081636], [-1.488041, 10.802728, 18.006929], [-1.490185, 10.794124, 0.046834], [0.009173, 4.892581, 10.708975], [-0.021362, 4.873106, 13.610417], [-0.020172, 4.85966, 16.545194], [0.017545, 4.92237, 19.445946], [2.903524, 7.034512, 13.607758], [2.904107, 7.040109, 16.545194], [2.921674, 7.133623, 19.465939]]}}, "run_times": ["r²SCAN relaxation of a strained layer in the DFT code, 2 runs (20 atoms): 23 to 96 s each on 16 vCPUs (AMD EPYC, Intel Xeon).", "r²SCAN bands and permittivity of a strained layer in the DFT code, 2 runs (20 atoms): 193 to 376 s each on 16 vCPUs (AMD EPYC).", "r²SCAN, HSE06, dielectric-dependent hybrid and spin–orbit levels of a strained layer in the DFT code, 2 runs (20 atoms): 45 to 109 s each on 16 vCPUs (AMD EPYC).", "r²SCAN relaxation of the superlattice (140 atoms): 137 s on 16 vCPUs (AMD EPYC)."]}